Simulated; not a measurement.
{"formula": "Co(OH)2", "space_group": "C2/m", "property": "surface energy and band edges", "of": {"face": "(0 0 1)", "termination": "H, with O at 0.96 Å beneath it as cut"}, "method": {"name": "r²SCAN+U+rVV10 (U = 2.3 eV on Co) on a slab, with HSE06 for the band edges that are marked so", "program": "dft", "known_error": "Magnets with a gap are untested, and on ten faces of other crystals ionisation energies were on average 0.8 eV too low in r²SCAN and 0.4 eV off in HSE06, and up to 1.7 and 1.1 too low. No slab in those tests had a U."}, "notes": ["The slab was started in the crystal's magnetic order, and no other was tried at the face.", "The band edges are the crystal's own, and leave out the face's states in the gap.", "Layers, chains or molecules can stay where the learned potential left them, with forces under the limit, so the outer atoms' moves are unsure.", "The moments are sizes, for each element's outermost atoms, however deep those lie. Each is within a sphere whose radius is about 0.4 of its atom's shortest bond, so a change in that bond at the face changes the value by that alone.", "The cut breaks no bond between nearest neighbours.", "In the slab's middle, the orbitals that have a U started from the crystal's own filling. Near its faces they went on from a thinner slab's, which had started from that too. The free atoms were slightly shaken. The outer ions' other fillings weren't searched, and one may lie lower.", "The slab is bare and stoichiometric. A learned potential (PET-OMat) chose its cut and starting positions, from which r²SCAN+U+rVV10 relaxed it, with its middle held. A reconstruction may have been missed.", "The remaining notes are on the crystal's structure and ground state.", "In our tests on oxides, the gap in r²SCAN with a U missed measured ones by 0.5 eV on average, and was about as often too wide as too narrow.", "r²SCAN+U+rVV10 can choose the wrong magnetic order, or give one to a crystal that really has none.", "With a U, an order of the d orbitals can distort a crystal far more than it really does."], "caution": "Some of these results are doubtful; see the notes after them.", "structure": {"cell": {"a": 5.503, "b": 3.165, "c": 4.53, "beta": 91.09}, "sites": [["Co", "2a", 0, 0, 0], ["O", "4i", 0.3349, 0, 0.7691], ["H", "4i", 0.3355, 0, 0.5563]], "relaxed_in": "r²SCAN+U+rVV10 (U = 2.3 eV on Co)", "starting_structure": "a calculated one from the Materials Project", "slab": {"atoms": 30, "thickness_A": 27.2, "surface_cell": {"a": 3.16, "b": 3.17, "gamma": 119.9}}}, "values": {"surface_energy_J_per_m2": 0.35, "cleavage_energy_meV_per_A2": 43.2, "ionisation_energy_eV": 3.32, "electron_affinity_eV": 0.12, "ionisation_energy_hse06_eV": 3.92, "electron_affinity_hse06_eV": -0.41, "gap_at_face_eV": 2.45, "empty_surface_states_below_conduction_bottom_eV": 0.74, "tensile_surface_stress_averaged_over_directions_N_per_m": 0.2, "outer_atoms_move_out_from_slab_middle_A": {"H": -0.01}, "moment_within_spheres_of_topmost_atoms_μB": {"Co": 2.64}, "their_moment_within_spheres_in_the_crystal_μB": {"Co": 2.64}}, "ground_state": {"method": "r²SCAN+U+rVV10", "program": "dft", "energy_above_hull_meV_per_atom": 0, "magnetic_order": "antiferromagnetic"}, "notes_on_the_results": {"notes": ["The lowest of the face's empty states lies only 0.87 eV under the vacuum level, and so may reach well outside the face.", "In HSE06 the crystal and the slab may have their open shells in different states, so its band edges are less sure.", "The remaining notes are on the crystal's structure and ground state.", "The crystal's relaxation began in space group P-3m1 with 5 atoms in the primitive cell, and didn't keep that symmetry."]}, "run_times": {"this_property": ["The learned potential PET-OMat, first guess at the structure, which DFT may not use (10 atoms): 6 s on 4 vCPUs (AMD EPYC).", "The learned potential PET-OMat, screening and relaxations of candidate slabs, 3 runs (at most 96 atoms): from 2.7 min (1 face) to 6.5 min (14 faces) on 16 vCPUs, summing to 13 min.", "r²SCAN+U+rVV10 relaxation in a fixed cell, 9 runs (spin-polarised): from 20 s (10 atoms, 189 k-points, 4 steps) to 6.4 min (80 atoms, 6 k-points, cell with vacuum, 11 steps) on 16 vCPUs, summing to 16 min.", "r²SCAN+U+rVV10 single point, 3 runs (spin-polarised): from 10 s (10 atoms, 147 k-points) to 41 s (20 atoms, 16 k-points, cell with vacuum) on 4 vCPUs (Intel Xeon), summing to 71 s.", "r²SCAN+U+rVV10 single point, 9 runs (spin-polarised): from 9 s (20 atoms, 108 k-points) to 2.4 min (120 atoms, 12 k-points, cell with vacuum) on 16 vCPUs, summing to 8.1 min.", "r²SCAN+U+rVV10 single point with band energies, 3 runs (spin-polarised, cell with vacuum): from 80 s (60 atoms, 21 k-points, bands at 29 k-points) to 6.7 min (120 atoms, 12 k-points, bands at 17 k-points) on 16 vCPUs (Intel Xeon), summing to 9.5 min.", "r²SCAN+U+rVV10 single point with band energies, 2 runs (10 atoms, bands at 1 k-point, spin-polarised): 10 s (60 k-points) and 12 s (98 k-points) on 4 vCPUs (Intel Xeon).", "HSE06 single point with band energies (10 atoms, 60 k-points, bands at 2 k-points, spin-polarised): 18 s on 16 vCPUs (AMD EPYC).", "HSE06 single point, 3 runs (spin-polarised, cell with vacuum): from 63 s (20 atoms, 16 k-points) to 7.5 min (80 atoms, 4 k-points) on 16 vCPUs (Intel Xeon), summing to 16 min.", "Together these used 17 vCPU-hours.", "These runs were for 3 cuts of its faces together."]}}